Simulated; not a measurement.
{"series": "Core levels of the products of the adsorption of Ta(NMe2)5 on hydroxylated SiO₂", "what_changes": "its form and face", "about": "These values are gathered from the members' own records, and the series may have further members that aren't given here. A pair of members is compared in the methods that have both. The methods disagree on it if two put it in opposite orders, each by more than any stated margin, and it's otherwise too close to tell if one is within that margin. Signs are counted likewise. A percentage is null where the mean size is within the margin. Agreement between methods doesn't show that they're right.", "quantities": [{"quantity": "Ta 4f7/2 binding energy from the clean face's vacuum level, in eV", "methods_and_checks": ["Plane-wave PAW DFT in VASP 6.6.1, as the difference of total energies with and without a core hole, corrected on a surface for the hole's periodic images. Each functional takes the same structure, which r²SCAN+rVV10 in our DFT code relaxed, mostly from a learned potential's proposal. Each element's binding energies are tied to one measured line, so the functionals' agreement on their size shows little, and it's their changes between members that test them. The runs have a frozen core, and on our test molecules r²SCAN's 2p shifts of Al, Si, P and S were on average 6 to 7% larger than all-electron PySCF's, by up to 0.6 eV, and some metals' were off by as large a share or more. A small shift whose initial- and final-state parts nearly cancel can be off by a larger one. A member with unlike atoms of an element gives the sort that its note names. Unless the quantity names an element, that atom can be of another element from one member to the next, as the one that binds comes first. Outside metals each face has its own zero, its vacuum level, so a change of binding energy between faces includes that of their potentials, and spectra wouldn't show it as it stands. Members can differ in their site and coverage, and their own records have the known errors."], "members": [{"member": "α-cristobalite SiO₂(101) with 4.9 single silanols per nm²", "note": "4f7/2 of Ta in C10H31N5Ta, bonded to 5 N, and to O of the surface; its sort is unchecked against measurements", "r²SCAN": 30.41, "HSE06": 30.43, "PBEsol": 29.84}, {"member": "amorphous SiO₂ with 4.1 OH per nm²", "note": "4f7/2 of Ta in C10H31N5Ta, bonded to 5 N, and to O of the surface; its sort is unchecked against measurements", "r²SCAN": 29.98, "HSE06": 29.96, "PBEsol": 29.42}], "agreement": {"margin": 0.1, "all methods": {"on_each_member's_sign": {"agree": 2, "disagree": 0}, "on_each_pair's_order": {"agree": 1, "disagree": 0}}, "HSE06 against r²SCAN": {"on_each_member's_sign": {"agree": 2, "disagree": 0}, "on_each_pair's_order": {"agree": 1, "disagree": 0}, "mean_difference": 0.0, "mean_absolute_difference_as_percent_of_the_mean_size": 0.1, "mean_absolute_difference_in_changes_between_members_as_percent_of_their_mean_size": 9.3}, "PBEsol against r²SCAN": {"on_each_member's_sign": {"agree": 2, "disagree": 0}, "on_each_pair's_order": {"agree": 1, "disagree": 0}, "mean_difference": -0.565, "mean_absolute_difference_as_percent_of_the_mean_size": 1.9, "mean_absolute_difference_in_changes_between_members_as_percent_of_their_mean_size": 2.3}}}, {"quantity": "shift from free Ta(NMe2)5's Ta bonded to 5 N, in eV", "methods_and_checks": ["Plane-wave PAW DFT in VASP 6.6.1, as the difference of total energies with and without a core hole, corrected on a surface for the hole's periodic images. Each functional takes the same structure, which r²SCAN+rVV10 in our DFT code relaxed, mostly from a learned potential's proposal. Each element's binding energies are tied to one measured line, so the functionals' agreement on their size shows little, and it's their changes between members that test them. The runs have a frozen core, and on our test molecules r²SCAN's 2p shifts of Al, Si, P and S were on average 6 to 7% larger than all-electron PySCF's, by up to 0.6 eV, and some metals' were off by as large a share or more. A small shift whose initial- and final-state parts nearly cancel can be off by a larger one. A member with unlike atoms of an element gives the sort that its note names. Unless the quantity names an element, that atom can be of another element from one member to the next, as the one that binds comes first. Outside metals each face has its own zero, its vacuum level, so a change of binding energy between faces includes that of their potentials, and spectra wouldn't show it as it stands. Members can differ in their site and coverage, and their own records have the known errors."], "members": [{"member": "α-cristobalite SiO₂(101) with 4.9 single silanols per nm²", "note": "4f7/2 of Ta in C10H31N5Ta, bonded to 5 N, and to O of the surface; counted from free Ta(NMe2)5's Ta bonded to 5 N; its sort is unchecked against measurements", "r²SCAN": 1.03, "HSE06": 1.09, "PBEsol": 0.95}, {"member": "amorphous SiO₂ with 4.1 OH per nm²", "note": "4f7/2 of Ta in C10H31N5Ta, bonded to 5 N, and to O of the surface; counted from free Ta(NMe2)5's Ta bonded to 5 N; its sort is unchecked against measurements", "r²SCAN": 0.6, "HSE06": 0.62, "PBEsol": 0.52}], "agreement": {"margin": 0.1, "all methods": {"on_each_member's_sign": {"agree": 2, "disagree": 0}, "on_each_pair's_order": {"agree": 1, "disagree": 0}}, "HSE06 against r²SCAN": {"on_each_member's_sign": {"agree": 2, "disagree": 0}, "on_each_pair's_order": {"agree": 1, "disagree": 0}, "mean_difference": 0.04, "mean_absolute_difference_as_percent_of_the_mean_size": 4.9, "mean_absolute_difference_in_changes_between_members_as_percent_of_their_mean_size": 9.3}, "PBEsol against r²SCAN": {"on_each_member's_sign": {"agree": 2, "disagree": 0}, "on_each_pair's_order": {"agree": 1, "disagree": 0}, "mean_difference": -0.08, "mean_absolute_difference_as_percent_of_the_mean_size": 9.8, "mean_absolute_difference_in_changes_between_members_as_percent_of_their_mean_size": 0.0}}}, {"quantity": "N 1s binding energy from the clean face's vacuum level, in eV", "methods_and_checks": ["Plane-wave PAW DFT in VASP 6.6.1, as the difference of total energies with and without a core hole, corrected on a surface for the hole's periodic images. Each functional takes the same structure, which r²SCAN+rVV10 in our DFT code relaxed, mostly from a learned potential's proposal. Each element's binding energies are tied to one measured line, so the functionals' agreement on their size shows little, and it's their changes between members that test them. The runs have a frozen core, and on our test molecules r²SCAN's 2p shifts of Al, Si, P and S were on average 6 to 7% larger than all-electron PySCF's, by up to 0.6 eV, and some metals' were off by as large a share or more. A small shift whose initial- and final-state parts nearly cancel can be off by a larger one. A member with unlike atoms of an element gives the sort that its note names. Unless the quantity names an element, that atom can be of another element from one member to the next, as the one that binds comes first. Outside metals each face has its own zero, its vacuum level, so a change of binding energy between faces includes that of their potentials, and spectra wouldn't show it as it stands. Members can differ in their site and coverage, and their own records have the known errors."], "members": [{"member": "α-cristobalite SiO₂(101) with 4.9 single silanols per nm²", "note": "1s of N in C10H31N5Ta, bonded to H, 2 C and Ta; its sort is unchecked against measurements", "r²SCAN": 405.12, "HSE06": 405.21, "PBEsol": 405.14}, {"member": "amorphous SiO₂ with 4.1 OH per nm²", "note": "1s of N in C10H31N5Ta, bonded to H, 2 C and Ta; its sort is unchecked against measurements", "r²SCAN": 404.93, "HSE06": 405.02, "PBEsol": 404.94}], "agreement": {"margin": 0.1, "all methods": {"on_each_member's_sign": {"agree": 2, "disagree": 0}, "on_each_pair's_order": {"agree": 1, "disagree": 0}}, "HSE06 against r²SCAN": {"on_each_member's_sign": {"agree": 2, "disagree": 0}, "on_each_pair's_order": {"agree": 1, "disagree": 0}, "mean_difference": 0.09, "mean_absolute_difference_as_percent_of_the_mean_size": 0.0, "mean_absolute_difference_in_changes_between_members_as_percent_of_their_mean_size": 0.0}, "PBEsol against r²SCAN": {"on_each_member's_sign": {"agree": 2, "disagree": 0}, "on_each_pair's_order": {"agree": 1, "disagree": 0}, "mean_difference": 0.015, "mean_absolute_difference_as_percent_of_the_mean_size": 0.0, "mean_absolute_difference_in_changes_between_members_as_percent_of_their_mean_size": 5.3}}}, {"quantity": "shift from free Ta(NMe2)5's N bonded to 2 C and Ta, in eV", "methods_and_checks": ["Plane-wave PAW DFT in VASP 6.6.1, as the difference of total energies with and without a core hole, corrected on a surface for the hole's periodic images. Each functional takes the same structure, which r²SCAN+rVV10 in our DFT code relaxed, mostly from a learned potential's proposal. Each element's binding energies are tied to one measured line, so the functionals' agreement on their size shows little, and it's their changes between members that test them. The runs have a frozen core, and on our test molecules r²SCAN's 2p shifts of Al, Si, P and S were on average 6 to 7% larger than all-electron PySCF's, by up to 0.6 eV, and some metals' were off by as large a share or more. A small shift whose initial- and final-state parts nearly cancel can be off by a larger one. A member with unlike atoms of an element gives the sort that its note names. Unless the quantity names an element, that atom can be of another element from one member to the next, as the one that binds comes first. Outside metals each face has its own zero, its vacuum level, so a change of binding energy between faces includes that of their potentials, and spectra wouldn't show it as it stands. Members can differ in their site and coverage, and their own records have the known errors."], "members": [{"member": "α-cristobalite SiO₂(101) with 4.9 single silanols per nm²", "note": "1s of N in C10H31N5Ta, bonded to H, 2 C and Ta; counted from free Ta(NMe2)5's N bonded to 2 C and Ta (the mean of 5 such atoms, at 402.88 eV in r²SCAN, which lie from 402.74 to 403.32); its sort is unchecked against measurements", "r²SCAN": 2.24, "HSE06": 2.27, "PBEsol": 2.08}, {"member": "amorphous SiO₂ with 4.1 OH per nm²", "note": "1s of N in C10H31N5Ta, bonded to H, 2 C and Ta; counted from free Ta(NMe2)5's N bonded to 2 C and Ta (the mean of 5 such atoms, at 402.88 eV in r²SCAN, which lie from 402.74 to 403.32); its sort is unchecked against measurements", "r²SCAN": 2.05, "HSE06": 2.07, "PBEsol": 1.88}], "agreement": {"margin": 0.1, "all methods": {"on_each_member's_sign": {"agree": 2, "disagree": 0}, "on_each_pair's_order": {"agree": 1, "disagree": 0}}, "HSE06 against r²SCAN": {"on_each_member's_sign": {"agree": 2, "disagree": 0}, "on_each_pair's_order": {"agree": 1, "disagree": 0}, "mean_difference": 0.025, "mean_absolute_difference_as_percent_of_the_mean_size": 1.2, "mean_absolute_difference_in_changes_between_members_as_percent_of_their_mean_size": 5.3}, "PBEsol against r²SCAN": {"on_each_member's_sign": {"agree": 2, "disagree": 0}, "on_each_pair's_order": {"agree": 1, "disagree": 0}, "mean_difference": -0.165, "mean_absolute_difference_as_percent_of_the_mean_size": 7.7, "mean_absolute_difference_in_changes_between_members_as_percent_of_their_mean_size": 5.3}}}, {"quantity": "C 1s binding energy from the clean face's vacuum level, in eV", "methods_and_checks": ["Plane-wave PAW DFT in VASP 6.6.1, as the difference of total energies with and without a core hole, corrected on a surface for the hole's periodic images. Each functional takes the same structure, which r²SCAN+rVV10 in our DFT code relaxed, mostly from a learned potential's proposal. Each element's binding energies are tied to one measured line, so the functionals' agreement on their size shows little, and it's their changes between members that test them. The runs have a frozen core, and on our test molecules r²SCAN's 2p shifts of Al, Si, P and S were on average 6 to 7% larger than all-electron PySCF's, by up to 0.6 eV, and some metals' were off by as large a share or more. A small shift whose initial- and final-state parts nearly cancel can be off by a larger one. A member with unlike atoms of an element gives the sort that its note names. Unless the quantity names an element, that atom can be of another element from one member to the next, as the one that binds comes first. Outside metals each face has its own zero, its vacuum level, so a change of binding energy between faces includes that of their potentials, and spectra wouldn't show it as it stands. Members can differ in their site and coverage, and their own records have the known errors."], "members": [{"member": "α-cristobalite SiO₂(101) with 4.9 single silanols per nm²", "note": "1s of C in C10H31N5Ta, bonded to 3 H and N; its sort is unchecked against measurements", "r²SCAN": 290.88, "HSE06": 290.91, "PBEsol": 290.83}, {"member": "amorphous SiO₂ with 4.1 OH per nm²", "note": "1s of C in C10H31N5Ta, bonded to 3 H and N; its sort is unchecked against measurements", "r²SCAN": 290.65, "HSE06": 290.66, "PBEsol": 290.6}], "agreement": {"margin": 0.1, "all methods": {"on_each_member's_sign": {"agree": 2, "disagree": 0}, "on_each_pair's_order": {"agree": 1, "disagree": 0}}, "HSE06 against r²SCAN": {"on_each_member's_sign": {"agree": 2, "disagree": 0}, "on_each_pair's_order": {"agree": 1, "disagree": 0}, "mean_difference": 0.02, "mean_absolute_difference_as_percent_of_the_mean_size": 0.0, "mean_absolute_difference_in_changes_between_members_as_percent_of_their_mean_size": 8.7}, "PBEsol against r²SCAN": {"on_each_member's_sign": {"agree": 2, "disagree": 0}, "on_each_pair's_order": {"agree": 1, "disagree": 0}, "mean_difference": -0.05, "mean_absolute_difference_as_percent_of_the_mean_size": 0.0, "mean_absolute_difference_in_changes_between_members_as_percent_of_their_mean_size": 0.0}}}, {"quantity": "shift from free Ta(NMe2)5's C bonded to 3 H and N, in eV", "methods_and_checks": ["Plane-wave PAW DFT in VASP 6.6.1, as the difference of total energies with and without a core hole, corrected on a surface for the hole's periodic images. Each functional takes the same structure, which r²SCAN+rVV10 in our DFT code relaxed, mostly from a learned potential's proposal. Each element's binding energies are tied to one measured line, so the functionals' agreement on their size shows little, and it's their changes between members that test them. The runs have a frozen core, and on our test molecules r²SCAN's 2p shifts of Al, Si, P and S were on average 6 to 7% larger than all-electron PySCF's, by up to 0.6 eV, and some metals' were off by as large a share or more. A small shift whose initial- and final-state parts nearly cancel can be off by a larger one. A member with unlike atoms of an element gives the sort that its note names. Unless the quantity names an element, that atom can be of another element from one member to the next, as the one that binds comes first. Outside metals each face has its own zero, its vacuum level, so a change of binding energy between faces includes that of their potentials, and spectra wouldn't show it as it stands. Members can differ in their site and coverage, and their own records have the known errors."], "members": [{"member": "α-cristobalite SiO₂(101) with 4.9 single silanols per nm²", "note": "1s of C in C10H31N5Ta, bonded to 3 H and N; counted from free Ta(NMe2)5's C bonded to 3 H and N; its sort is unchecked against measurements", "r²SCAN": 0.21, "HSE06": 0.22, "PBEsol": 0.18}, {"member": "amorphous SiO₂ with 4.1 OH per nm²", "note": "1s of C in C10H31N5Ta, bonded to 3 H and N; counted from free Ta(NMe2)5's C bonded to 3 H and N; its sort is unchecked against measurements", "r²SCAN": -0.02, "HSE06": -0.03, "PBEsol": -0.05}], "agreement": {"margin": 0.1, "all methods": {"on_each_member's_sign": {"agree": 1, "disagree": 0, "too_close_to_tell": 1}, "on_each_pair's_order": {"agree": 1, "disagree": 0}}, "HSE06 against r²SCAN": {"on_each_member's_sign": {"agree": 1, "disagree": 0, "too_close_to_tell": 1}, "on_each_pair's_order": {"agree": 1, "disagree": 0}, "mean_difference": 0.0, "mean_absolute_difference_as_percent_of_the_mean_size": 8.7, "mean_absolute_difference_in_changes_between_members_as_percent_of_their_mean_size": 8.7}, "PBEsol against r²SCAN": {"on_each_member's_sign": {"agree": 1, "disagree": 0, "too_close_to_tell": 1}, "on_each_pair's_order": {"agree": 1, "disagree": 0}, "mean_difference": -0.03, "mean_absolute_difference_as_percent_of_the_mean_size": 26.1, "mean_absolute_difference_in_changes_between_members_as_percent_of_their_mean_size": 0.0}}}, {"quantity": "shift from the substrate's own line, of a surface atom that the species has changed, in eV", "methods_and_checks": ["Plane-wave PAW DFT in VASP 6.6.1, as the difference of total energies with and without a core hole, corrected on a surface for the hole's periodic images. Each functional takes the same structure, which r²SCAN+rVV10 in our DFT code relaxed, mostly from a learned potential's proposal. Each element's binding energies are tied to one measured line, so the functionals' agreement on their size shows little, and it's their changes between members that test them. The runs have a frozen core, and on our test molecules r²SCAN's 2p shifts of Al, Si, P and S were on average 6 to 7% larger than all-electron PySCF's, by up to 0.6 eV, and some metals' were off by as large a share or more. A small shift whose initial- and final-state parts nearly cancel can be off by a larger one. A member with unlike atoms of an element gives the sort that its note names. Unless the quantity names an element, that atom can be of another element from one member to the next, as the one that binds comes first. Outside metals each face has its own zero, its vacuum level, so a change of binding energy between faces includes that of their potentials, and spectra wouldn't show it as it stands. Members can differ in their site and coverage, and their own records have the known errors."], "members": [{"member": "α-cristobalite SiO₂(101) with 4.9 single silanols per nm²", "note": "1s of surface O bonded to Si, and to Ta of the species; its sort is unchecked against measurements", "r²SCAN": -1.65, "HSE06": -1.64, "PBEsol": -1.6}, {"member": "amorphous SiO₂ with 4.1 OH per nm²", "note": "1s of surface O bonded to Si, and to Ta of the species; its sort is unchecked against measurements", "r²SCAN": -2.09, "HSE06": -2.08, "PBEsol": -2.01}], "agreement": {"margin": 0.1, "all methods": {"on_each_member's_sign": {"agree": 2, "disagree": 0}, "on_each_pair's_order": {"agree": 1, "disagree": 0}}, "HSE06 against r²SCAN": {"on_each_member's_sign": {"agree": 2, "disagree": 0}, "on_each_pair's_order": {"agree": 1, "disagree": 0}, "mean_difference": 0.01, "mean_absolute_difference_as_percent_of_the_mean_size": 0.5, "mean_absolute_difference_in_changes_between_members_as_percent_of_their_mean_size": 0.0}, "PBEsol against r²SCAN": {"on_each_member's_sign": {"agree": 2, "disagree": 0}, "on_each_pair's_order": {"agree": 1, "disagree": 0}, "mean_difference": 0.065, "mean_absolute_difference_as_percent_of_the_mean_size": 3.5, "mean_absolute_difference_in_changes_between_members_as_percent_of_their_mean_size": 6.8}}}]}